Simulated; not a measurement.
{"step": "CH3* → CH2* + H*", "face": "CoSi₂(110)", "about": "Part of a network of reactions for the thermal atomic layer deposition of CoSi2 on itself. The slab was cut from the crystal at rev-vdW-DF2's lattice (a = 5.349 Å), and is 7.6 Å thick, with its lowest 60% of atoms held and Co and Si outermost. In rev-vdW-DF2 its surface energy is 16% above that of the lowest face that was tried, (111), at chemical potentials midway between those of the film's equilibria with its two neighbouring solids. In rev-vdW-DF2's tests of this slab with Cl, CO and an adatom, a finer k-mesh than the energies' moved an energy of adsorption by up to 0.03 eV (1.8%), a wider cell (where the site was the same) by 0.02 eV (1.3%), and more held layers by 0.03 eV (1.8%), where the percentages are of those energies' mean size.", "method": "Plane-wave PAW DFT in our DFT code. rev-vdW-DF2 made the structures and vibrations, from starts that learned potentials proposed, and r²SCAN+rVV10, optB88-vdW and RPBE are single points on those structures. optB88-vdW is close kin to rev-vdW-DF2, so their agreement shows little, and RPBE has no dispersion, so it binds large fragments too weakly. A star marks what is adsorbed. Each fragment is alone in its cell on a clean face, where a film that grows is crowded and rough. Energies are electronic, with no zero-point energy unless they say so. The slab is Co30Si60, with its lowest 54 atoms held, in a cell of 1.21 nm² by 22.5 Å, with a dipole correction. Its k-mesh is 2×2 shifted for structures and 3×3 shifted for energies, which are extrapolated from a Gaussian smearing of 0.2 eV. Each energy had a search for lower electronic states. rev-vdW-DF2's also tested for a magnet, and the other methods have spin only where it found one. Wavenumbers are with the slab held still, so by the reduced mass the stretch of a bond to one of its atoms is too low, by up to about half where that atom is much the lighter. Reactants and products are each at their lowest found, and apart, from runs that aren't among those timed here. Atoms count as bonded within 1.22 times the sum of their covalent radii plus 0.1 Å, and hollows of different stacking aren't told apart.", "search": "The learned potential PET-MAD began 18 scans and 40 guesses with the bonds half made, and refined the lowest, which it also tried at 24 other places. Another learned potential climbed from 32 copies of the lowest tops. DFT tried 1 of the lowest paths, and a lower one may exist. Moves between sites and conformers are taken to be faster than the step. One calculator jumped between all these structures, which is the likely cause of any warning on its trajectory's energy.", "known_errors": ["Against 15 barriers of small molecules on Ru, Rh, Ir and NiAl, derived from measurements (three are those of functionals that match molecular beams, one of them RPBE), the mean absolute error was 0.41 eV (46% of the mean size) in rev-vdW-DF2, 0.50 (55%) in r²SCAN+rVV10, 0.35 (39%) in optB88-vdW and 0.16 (18%) in RPBE. On average rev-vdW-DF2 put the 7 from the gas 0.56 eV (77%) too low, the 5 splittings on the surface 0.29 eV (31%) too low and the 3 recombinations 0.28 eV (22%) too high. In rev-vdW-DF2, 29 differences between them of over 0.2 eV (0.87 on average) were 58% off, and 86% had the right sign. So rev-vdW-DF2 missed our pass mark (0.2 eV and 25%, with differences under 50% off and 85% right in sign). RPBE met it. Trends between faces are barely tested. No measured case had a halogen, a precursor or a large ligand, or was on Mo or a silicide.", "A random 162 steps were searched again on PET-MAD alone, about three times as hard and from another seed. In rev-vdW-DF2 its top was over 0.1 eV lower (about 14% of a typical barrier) in 24, and that much higher in 11. Only 10 of the lower ones were converged saddles that lead to the products, and those were at most 0.5 eV lower.", "As a test of the program alone, VASP made r²SCAN+rVV10 single points on the same structures for 1099 steps of smaller fragments without spin. Its barriers differed from our DFT code's by a mean 0.004 eV (0.6% of their mean size), and by at most 0.03."], "outcome": "The top is a saddle that was converged on DFT's forces, with a negative curvature along its mode. DFT relaxations from its two sides gave the structures before and after it. Those could stop at 0.05 eV/Å, so either may be a shelf and no true minimum.", "top_above_the_reactants_eV": {"rev-vdW-DF2": 0.61, "r²SCAN+rVV10": 0.55, "optB88-vdW": 0.7, "RPBE": 0.73, "range": "0.18 eV, 28% of their mean size (0.15 eV without RPBE)"}, "reaction_energy_eV": {"rev-vdW-DF2": -0.05, "r²SCAN+rVV10": -0.19, "optB88-vdW": -0.01, "RPBE": 0.07, "range": "0.26 eV, of values near zero (0.18 eV without RPBE)", "signs": "differ, but only by RPBE's"}, "rates": {"about": "By transition-state theory, at kT/h over the highest in free energy of the top and the two sides, with no tunnelling, diffusion or count of equivalent paths. Where two fragments meet, a constant is per site, and is to be multiplied by both coverages. The adsorbate's atoms vibrate harmonically on a rigid slab, with imaginary modes and those under 50 cm⁻¹ raised to that, which understates the entropy of what is loosely bound.", "°C": [200, 300, 400], "forward": {"rev-vdW-DF2_zero_point_change_to_the_top_eV": -0.13, "rev-vdW-DF2_prefactor_over_the_top_at_300_°C_per_s": "2.6e+12", "log10_rate_constant_per_s": {"rev-vdW-DF2": [7.3, 8.2, 8.8], "r²SCAN+rVV10": [7.8, 8.6, 9.2], "optB88-vdW": [6.3, 7.4, 8.2], "RPBE": [5.9, 7.1, 7.9], "range": [1.9, 1.5, 1.3], "range_without_RPBE": [1.5, 1.2, 1.0]}}, "backward": {"rev-vdW-DF2_zero_point_change_to_the_top_eV": -0.02, "rev-vdW-DF2_prefactor_over_the_top_at_300_°C_per_s": "1.2e+13", "log10_rate_constant_per_s": {"rev-vdW-DF2": [6.3, 7.5, 8.4], "r²SCAN+rVV10": [5.3, 6.7, 7.7], "optB88-vdW": [5.7, 7.0, 8.0], "RPBE": [6.1, 7.4, 8.3], "range": [1.0, 0.8, 0.7], "range_without_RPBE": [1.0, 0.8, 0.7]}}}, "in_rev-vdW-DF2": {"apart": {"CH3*": "C to 1 Si", "CH2*": "C to 2 Si", "H*": "H to 1 Co and 1 Si"}, "along_the_path": {"before": {"eV_against_the_top_on_the_structures_mesh": -0.59, "parting_C1–H4_Å": 1.15, "bonded": "C to 1 Co and 1 Si; H to 1 Co"}, "top": {"eV_against_the_top_on_the_structures_mesh": 0.0, "parting_C1–H4_Å": 1.83, "bonded": "C to 1 Co and 1 Si; H to 1 Co"}, "after": {"eV_against_the_top_on_the_structures_mesh": -0.27, "parting_C1–H4_Å": 2.87, "bonded": "C to 1 Co and 1 Si; H to 1 Co and 1 Si"}}, "at_the_top": {"bonds_to_the_slab_Å": {"C1–Si(s)": [1.86], "C1–Co(s)": [2.08], "H4–Co(s)": [1.5]}, "own_bonds_Å": {"C1–H2": 1.1, "C1–H3": 1.1}, "bader_charge_e": -0.85, "bader_charges_e": {"C1": -0.86, "H2": 0.04, "H3": 0.05, "H4": -0.07}, "work_function_eV": {"clean": 5.09, "with_it": 4.93}, "d_band_centre_of_the_bonded_atoms_when_clean_eV": -1.17, "largest_move_of_a_slab_atom_Å": 0.15, "wavenumbers_cm-1": "622i 178 344 359 600 703 849 937 1354 1924 2990 3063", "structure_Å": "C1 0.00 0.00 1.53; H2 1.02 -0.27 1.83; H3 -0.62 0.27 2.39; H4 -0.87 -1.61 1.58; Co(s) -0.86 -1.27 0.12; Si(s) -0.29 1.08 0.04"}}, "run_times": ["a search for a fragment's poses with the learned potential PET-MAD (94 atoms): 204 s on 16 vCPUs (Intel Xeon).", "a search for a step's saddles with the learned potential PET-MAD (94 atoms): 1,292 s on 16 vCPUs (AMD EPYC).", "rev-vdW-DF2 search for a saddle and its ends in our DFT code, with the learned potential PET-MAD choosing the steps (94 atoms): 620 s on 16 vCPUs (Intel Xeon).", "rev-vdW-DF2 relaxation of a slab in our DFT code (90 atoms): 25 s on 16 vCPUs (AMD EPYC).", "rev-vdW-DF2 single point on a slab in our DFT code, with a search for lower electronic states, 3 runs (90 to 94 atoms): 28 to 552 s each on 16 vCPUs (AMD EPYC, Intel Xeon).", "r²SCAN+rVV10 single point on a slab in our DFT code, with a search for lower electronic states, 2 runs (90 to 94 atoms): 184 to 234 s each on 16 vCPUs (Intel Xeon).", "optB88-vdW single point on a slab in our DFT code, with a search for lower electronic states, 2 runs (90 to 94 atoms): 46 to 68 s each on 16 vCPUs (AMD EPYC, Intel Xeon).", "RPBE single point on a slab in our DFT code, with a search for lower electronic states, 2 runs (90 to 94 atoms): 50 to 52 s each on 16 vCPUs (AMD EPYC, Intel Xeon).", "searches for saddles and their ends with a learned potential, and not DFT (94 atoms): 16 s on one shared H100.", "rev-vdW-DF2 force constants of an adsorbate by finite differences in our DFT code (94 atoms): 1,337 s on 16 vCPUs (Intel Xeon)."]}